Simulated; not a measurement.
{"formula": "Zr6Pt16Al7", "space_group": "Fm-3m", "property": "relaxed structure and formation energy", "method": {"name": "r²SCAN", "program": "our DFT code", "known_error": "On alloys and other crystals with few anions or none in our tests, it missed measured formation enthalpies by 0.05 eV per atom and volumes by 1.5% on average. Its competing phases and elements may have used any of our builds. Put on one zero, their energies agreed within 0.13 meV per atom in nine of ten, but about one magnetic run in fifty ended in another state."}, "notes": ["A learned potential took the relaxation's first steps, and DFT finished it. No distortion of lower symmetry was looked for, except any that an order of spins or orbitals brings, so the crystal may be unstable against one.", "The values with spin–orbit coupling rest on a further run, with no atom moved. All the others leave it out. In our tests on six compounds, our DFT code and VASP differed by 0.01 eV per atom on average in the coupling's effect on the formation energy.", "The hull is built from a list of measured and predicted phases of these elements, in the same method. Most of those were relaxed by a learned potential and then loosely by DFT, which in a few left the potential's cell as it was.", "In our tests the cohesive energies of 22 transition metals missed by 0.4 eV per atom on average, and a compound carries its elements' errors in proportion.", "The states at the Fermi level are averaged over about 0.1 eV.", "A label such as Pt1 counts that element's sites, in the structure's order.", "The formation energy is relative to ω-Zr (lower in r²SCAN than its usual form), fcc Pt and fcc Al.", "Our list of phases has no other structure of this formula, so none was compared."], "structure": {"cell": {"a": 12.354}, "sites": [["Zr", "24e", 0.2962, 0, 0], ["Pt", "32f", 0.1177, 0.1177, 0.1177], ["Pt", "32f", 0.3404, 0.3404, 0.3404], ["Al", "4a", 0, 0, 0], ["Al", "24d", 0, 0.25, 0.25]], "relaxed_in": "r²SCAN", "before_relaxation": {"source": "a guess, made by putting other elements into another crystal's structure, and relaxing or resizing it with learned potentials", "space_group": "Fm-3m", "cell": {"a": 12.379}, "sites": [["Zr", "24e", 0.2952, 0, 0], ["Pt", "32f", 0.1176, 0.1176, 0.1176], ["Pt", "32f", 0.3413, 0.3413, 0.3413], ["Al", "4a", 0, 0, 0], ["Al", "24d", 0, 0.25, 0.25]]}}, "values": {"formation_energy_eV_per_atom": -1.17, "energy_above_hull_meV_per_atom": 20, "cohesive_energy_eV_per_atom": 6.35, "band_gap_eV": 0.0, "states_at_fermi_level_per_eV_per_atom": 0.45, "unenhanced_sommerfeld_coefficient_mJ_per_K2_per_mol_of_atoms": 1.07, "density_g_per_cm3": 13.59, "volume_Å3_per_atom": 16.25, "magnetic_order": "none", "formation_energy_with_spin_orbit_eV_per_atom": -1.147, "band_gap_with_spin_orbit_eV": 0.0, "states_at_fermi_level_with_spin_orbit_per_eV_per_atom": 0.46, "dimensions_of_bonding": 3, "is_polar": false, "nearest_neighbours_Å": {"Pt–Al": 2.52, "Zr–Pt": 2.84}, "neighbours": {"Zr": "8 Pt (4 at 2.84 and 4 at 3.02 Å), 4 Al at 3.14 Å and 4 Zr at 3.56 Å", "Pt1": "4 Al (1 at 2.52 and 3 at 2.73 Å), 6 Pt (3 at 2.85 and 3 at 2.91 Å) and 3 Zr at 3.02 Å", "Pt2": "3 Al at 2.53 Å, 3 Zr at 2.84 Å and 6 Pt (3 at 2.85 and 3 at 3.16 Å) [icosahedron]", "Al1": "8 Pt at 2.52 Å [cube]", "Al2": "8 Pt (4 at 2.53 and 4 at 2.73 Å) and 4 Zr at 3.14 Å [icosahedron]"}, "lowest_mixture_of_other_formulas": [{"formula": "Pt2ZrAl", "space_group": "P6_3/mmc", "share_of_atoms": 0.621, "formation_energy_eV_per_atom": -1.237, "structure_is_from": "our own calculations"}, {"formula": "ZrPt3", "space_group": "P6_3/mmc", "share_of_atoms": 0.207, "formation_energy_eV_per_atom": -1.119, "structure_is_from": "the Materials Project"}, {"formula": "PtAl", "space_group": "P2_13", "share_of_atoms": 0.172, "formation_energy_eV_per_atom": -1.11, "structure_is_from": "the Materials Project"}], "energy_above_that_mixture_meV_per_atom": 20}, "notes_on_the_results": {"notes": ["The relaxed crystal is itself among the listed phases, one built by analogy with a form of Zr₆Ni₁₆Al₇.", "No lower state came from starting with parallel or opposed spins."]}, "run_times": {"relaxation_and_ground_state": ["The learned potential PET-MAD, first guess at the structure, which DFT may not use (29 atoms): 12 s on 4 vCPUs (AMD EPYC).", "Our DFT code, r²SCAN single point, 5 runs (29 atoms): from 20 s (4×4×4 k-mesh, light settings) to 39 s (4×4×4 k-mesh, spin-polarised, light settings) on 4 vCPUs (Intel Xeon), summing to 2.6 min.", "Our DFT code, r²SCAN single point, 6 runs: from 13 s (29 atoms, 6×6×6 k-mesh) to 43 s (58 atoms, 32 k-points, spin-polarised, light settings) on 16 vCPUs (Intel Xeon), summing to 2.9 min.", "Our DFT code, r²SCAN relaxation (29 atoms, 5×5×5 k-mesh, 5 steps): 25 s on 16 vCPUs (Intel Xeon).", "Our DFT code, r²SCAN single point with band energies (29 atoms, 5×5×5 k-mesh, bands at 32 k-points): 18 s on 16 vCPUs (Intel Xeon).", "Our DFT code, r²SCAN single point with density of states (29 atoms, 4×4×4 k-mesh, 8×8×8 k-mesh for the density of states): 15 s on 16 vCPUs (Intel Xeon).", "Our DFT code, r²SCAN+SOC single point with density of states (29 atoms, 4×4×4 k-mesh, 8×8×8 k-mesh for the density of states): 89 s on 16 vCPUs (Intel Xeon).", "Together these used 97 vCPU-minutes."]}}